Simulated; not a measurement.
{"formula": "Mg2NiWO6", "space_group": "R3", "property": "magnetic ground state among collinear orders", "method": {"name": "r²SCAN+U (U = 2.4 eV on Ni and 3 eV on W)", "program": "dft", "known_error": "On oxides and halides with a U in our tests, it told rightly whether a magnet has a net moment or is an antiferromagnet in 158 of 184, missed measured ordered moments by 0.3 μB on average, and gave an order to 10 of 11 that really have none. Its competing phases and elements may have used one too. Put on one zero, their energies agreed within 0.13 meV per atom in nine of ten, but about one magnetic run in fifty ended in another state."}, "notes": ["The moments are spins alone, and a site's is that within a sphere whose radius is about 0.4 of its atom's shortest bond.", "A label such as O2 counts that element's sites, in the structure's order.", "The values with spin–orbit coupling rest on a further run, with no atom moved and the spins started along c. All the others leave it out.", "In our tests on oxides of divalent Mn or Ni, the gap in r²SCAN with a U was mostly too narrow, by up to 1.8 eV.", "With spin–orbit coupling a gap in r²SCAN+U is usually too narrow, so it needn't be nearer the real one than the gap without."], "caution": "Some of these results are doubtful; see the notes after them.", "structure": {"cell": {"a": 5.115, "c": 13.802}, "sites": [["Mg", "3a", 0, 0, 0], ["Mg", "3a", 0, 0, 0.5016], ["Ni", "3a", 0, 0, 0.2099], ["W", "3a", 0, 0, 0.7054], ["O", "9b", 0.0322, 0.3341, 0.7731], ["O", "9b", 0.0453, 0.6769, 0.2793]], "relaxed_in": "r²SCAN+U (U = 2.4 eV on Ni and 3 eV on W)", "starting_structure": "a calculated one from the Alexandria database"}, "values": {"magnetic_order": "antiferromagnetic", "kind_of_order_is_decided_in_this_method": true, "net_moment_μB_per_formula_unit": 0.0, "site_moments_μB": {"Ni": [1.69, -1.69], "O2": [0.03, -0.03]}, "with_spin_orbit": {"sizes_of_spin_moments_μB": {"Ni": 1.69}}, "without_it_on_the_same_k_points": {"sizes_of_spin_moments_μB": {"Ni": 1.69}}, "list_of_orders": [{"order": "the ground state's order (spins opposed in none of the Ni–Ni pairs at 5.12 Å and all at 5.47 Å)", "energy_meV_per_magnetic_atom": -3.8}, {"order": "spins opposed in 2/3 of the Ni–Ni pairs at 5.12 Å and 1/3 at 5.47 Å", "energy_meV_per_magnetic_atom": -2.3}, {"order": "spins opposed in 2/3 of the Ni–Ni pairs at 5.12 Å and 2/3 at 5.47 Å", "energy_meV_per_magnetic_atom": -1.4}, {"order": "parallel spins", "energy_meV_per_magnetic_atom": 0}]}, "ground_state": {"method": "r²SCAN+U", "program": "dft", "energy_above_hull_meV_per_atom": 51}, "notes_on_the_results": {"notes": ["By their coarse meshes of k-points, the list's energies can be several meV off.", "Spins are parallel out to 5.12 Å, and opposed in all of the Ni–Ni pairs at 5.47 Å and in all at 7.49 Å. The spins form alternating (001) layers, 4.6 Å apart.", "This is the lowest state found from five collinear starts. The list's distances and energies, per Ni, are from rougher runs with fewer k-points, on the structure relaxed from parallel spins. With the full k-points, and relaxed only where that promised a gain, this state lies 3.8 meV per Ni below parallel spins. Relaxing this order promised next to no gain, so its structure is the one to which the parallel start relaxed. The list leaves out the state without moments, which lies at +2362."]}}